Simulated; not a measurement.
{"formula": "Sc6WO12", "space_group": "R-3", "property": "point defect", "of": {"defect": "Mg on Sc's site"}, "method": {"name": "HSE06 supercell at one k-point, with the atoms held where r²SCAN left them after a search in PBEsol, and corrected for its size", "program": "VASP 6.6.1, with our DFT code for the band gap and the permittivities, and pydefect 0.10.1 for the correction", "known_error": "Only two deep acceptors' levels were checked, which were 0.06 and 0.13 eV deeper than measured."}, "notes": ["Charges from +3 to −1 were calculated, in a supercell of 114 atoms whose images lie 11.1 Å apart. There, at one mean-value k-point, away from Γ, VASP relaxed twelve defect structures with PBEsol, and then, with r²SCAN, the best at each charge that the defect held. A relaxation stops, often at its first step in the second functional, once it is predicted to gain under 4 meV more in the first or 8 meV in the second, and that gain is counted. One that runs out of steps may have up to 50 meV left. The size correction (after Kumagai and Oba) uses a static permittivity of 23 to 34 by axis.", "This Mg has no valence electron left to give once the defect's charge is −1, so at +1 the further holes are on the host's atoms, some of which may have formed a new bond. Only the nearest neighbours are listed, so longer bonds may be left out.", "The remaining notes are on the crystal's structure and ground state.", "In a wide-gap oxide of Ti, V, Nb, Ta, Mo or W, the gap in r²SCAN is typically 0 to 15% below the measured edge of absorption, by our tests."], "caution": "Some of these results are doubtful; see the notes after them.", "values": {"host_band_gap_eV": 4.66, "stable_charges": [2, 1, -1], "transition_levels": [{"charges": "+2/+1", "above_valence_band_eV": 0.75, "below_conduction_band_eV": 3.91}, {"charges": "+1/-1", "above_valence_band_eV": 1.11, "below_conduction_band_eV": 3.55}]}, "structure": {"cell": {"a": 9.242, "c": 8.728}, "sites": [["Sc", "18f", 0.0331, 0.2498, 0.639], ["W", "3a", 0, 0, 0], ["O", "18f", 0.0243, 0.1848, 0.8796], ["O", "18f", 0.0242, 0.2169, 0.3945]], "relaxed_in": "r²SCAN", "starting_structure": "a calculated one from the Materials Cloud three-dimensional crystals database, as copied in the data set Massive Atomic Diversity"}, "ground_state": {"method": "r²SCAN", "program": "our DFT code", "energy_above_hull_meV_per_atom": 0, "magnetic_order": "none"}, "notes_on_the_results": {"notes": ["VASP then ran HSE06 on five of the defect's structures and on the perfect cell, with the atoms held. Those are the states that were stable in r²SCAN or might become so, and the hybrid hasn't tested any other charge. The valence-band top is the perfect cell's highest level, moved by r²SCAN's step from its k-point to the true top, and the gap of 4.7 eV is HSE06's by our DFT code. These values leave out spin–orbit coupling, which narrows the ground state's gap by 0.07 eV.", "As the Fermi level rises through the gap, the defect's charge goes from +2 to +1, then −1. (+2/+1) lies 0.75 eV above the valence-band top and 3.91 eV below the conduction-band bottom. (+1/−1) lies 1.11 eV above the valence-band top and 3.55 eV below the conduction-band bottom. It takes more than one electron at once (negative U), and there the charge 0 lies 0.41 eV higher.", "Counting from the valence-band top, the study from r²SCAN's energies, in the same gap, has (+2/+1) at 0.74 eV; (+1/−1) at 0.96 eV.", "At a charge of −1, it has 6 O at 1.99 to 2.34 Å, where Sc had 6 O at 2.04 to 2.21 Å. At a charge of +1, it has 5 O at 1.93 to 2.29 Å, where Sc had 6 O at 2.04 to 2.21 Å (of which 1 O is now 2.38 Å away), and lies 0.3 Å off the site, and one O atom has moved 0.8 Å off its site. At a charge of +2, with one unpaired electron and 88% of the atoms' spin on two O, it has 5 O at 1.91 to 2.17 Å, where Sc had 6 O at 2.04 to 2.21 Å (of which 1 O is now 2.64 Å away), and lies 0.4 Å off the site, and one O atom has moved 1.0 Å off its site.", "At a charge of +2, HSE06 leaves a force of 2.0 eV/Å, net of any in the perfect cell, on an atom, so that state might gain up to some tenths of an eV by relaxing.", "In the study in r²SCAN, the last hole at a charge of +2 is bound hardly more deeply, if at all, than one that traps itself in the perfect crystal, which gains 0.60 eV with its self-interaction avoided. So it may belong or pass to the host, and that charge may not be stable. In such a compound of W, HSE06's gap may be too wide as well as too narrow, and the levels' depths err with it."]}, "run_times": {"this_property": ["Our DFT code, HSE06 single point with band energies (19 atoms, 3×3×3 k-mesh, bands at 6 k-points): 71 s on 16 vCPUs (AMD EPYC).", "Our DFT code, r²SCAN single point with band energies (19 atoms, 100 k-points, bands at 4 k-points): 12 s on 4 vCPUs (AMD EPYC).", "Our DFT code, r²SCAN DFPT Γ-point phonons, permittivity and Born charges with their ground state (19 atoms, 54 k-points, further k-points of its own for the field's response): 31 s on 16 vCPUs (AMD EPYC).", "pydefect, finite-size charge corrections, 26 runs: 2 to 5 s each on 4 vCPUs, summing to 75 s.", "Its runs, timed or not, include those on the perfect crystal, and the semilocal search for the defect's structures."]}}